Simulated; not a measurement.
{"material": "amorphous Sc₂O₃", "defect": "Ti in place of Sc", "method": "These results are calculated by density functional theory, in the hybrid HSE06 unless a key names another functional. The film is modelled by 6 periodic cells, with no surface, which were chosen from 11 for a low energy and a wide gap. First the learned potential PET-MAD-S 1.6 quenched them from the melt at about 300 K/ps, with springs to keep hot anions from pairing. r²SCAN then aged each by keeping whichever of over 100 local disturbances lowered it, and r²SCAN+rVV10 relaxed it to zero stress. Plain r²SCAN then relaxed its atoms once more. Each site is a random Sc atom of a cell. The film only relaxes about the defect, and isn't melted or annealed with it, so an impurity that was there during growth may be bonded otherwise. Our plane-wave PAW DFT code relaxed each charge at fixed volume and spin, first in r²SCAN (500 eV) from distorted starts and from the neighbouring charges' structures, and then in HSE06 (450 eV) from the best of those, at Γ. Spin–orbit coupling and zero-point motion are left out. Charged cells have Kumagai and Oba's correction, and vertical levels that of Gake et al., both in our own code, with the film's dielectric constants from perturbation theory in r²SCAN, at Γ in one to three of its cells.", "known_error": "In our tests, mostly on vacancies, H and main-group guests in oxides and nitrides, a site's thermodynamic level in HSE06 moved by 0.05 eV in VASP at the same structures (root mean square), by 0.2 in a cell four times as large, and by 0.2 with 60% more starts, which moved a mean of six sites by 0.1. Most hardly moved, and a few by 1 eV or more. Those starts moved HSE06's vertical levels by 0.4 eV, and formation energies in both HSE06 and r²SCAN by 0.2, apart from two sites in Si₃N₄. Where we compared them, HSE06's gaps of such cells lay from about 1.5 eV under measured ones (SiO₂ and AlN) to about 1 over (Nb₂O₅), so whether a level near an edge is in a real film's gap isn't settled.", "check_against_measurements": "In HSE06, eleven vertical levels in amorphous oxides were 0.9 eV from measured absorption, photoemission and detrapping energies (root mean square), which misses our bar of 0.6, though an absorption also has the attraction that these leave out. The error in a change was 1.2 eV, against 2.1 for predicting none. HSE06's thermodynamic levels in two silicate glasses failed against redox potentials in melts: under 80% of pairs were in order, and changes were worse than predicting none. A melt compensates each charge and these cells don't, and the errors follow the defect's charge, by about 1 eV for each unit.", "definitions": "A level is the Fermi level at which two relaxed charges are equal in energy, whatever barrier lies between them. A vertical level keeps the atoms of its first charge, and has no attraction between electron and hole. Each method's edges are its own highest filled and lowest empty levels of the same cell with nothing added. They can be tail states, and they and the film's own traps can lie on the miscoordinated atoms that a fast quench leaves. U is the level at which a charge gains an electron less that at which it loses one. It is given only at sites where every carrier is on or beside the defect, and the spin on the Ti changes in both steps with no bond between anions made or broken, so its mean needn't be the difference of the mean levels. A carrier counts as spread if under about half of it lies in a sphere of 15 atoms' volume. So small a cell can't hold a shallow, hydrogen-like state. A state with no unpaired electron is spin-restricted. Each method has its own state of each charge, which is the lowest that it found, except that one with a spread carrier has to be 0.7 eV lower to count, and one with a carrier trapped elsewhere 0.5 eV. Charges that weren't tried can be lower, as the film itself can trap further carriers. A bond is any contact within 0.45 Å of the covalent radii's sum that no third atom bridges at over 80°. Formation energies have the Fermi level at the method's own valence edge, and exchange atoms with ω-Ti and hcp Sc. They leave out what the glass itself gained, where undoing the defect shows a gain. If the Ti held all the change, its formal valence would be the charge plus 3. An atom's spin or share is that in its Voronoi cell.", "charges_tried": ["+1", "0", "−1"], "site": "6 of 6", "place_angstrom": [5.67, 10.42, 3.31], "bonds_of_the_Sc_that_was_there_in_r2scan": "O at 2.07, O at 2.11, O at 2.13, O at 2.16, O at 2.19, O at 2.29 Å", "the_host_cells_atoms_by_number_of_bonds_in_r2scan": {"O": {"3": 11, "4": 47, "5": 5}, "Sc": {"5": 11, "6": 26, "7": 5}}, "structure_before_relaxing_made_from_the_r2scan_host": {"lattice_angstrom": [[10.749, 0.004, 0.119], [0.006, 10.828, -0.389], [0.119, -0.389, 11.073]], "positions_angstrom": {"O1": [7.87, 3.09, 1.65], "O2": [8.05, 6.37, 4.39], "O3": [10.41, 5.9, 5.78], "O4": [9.61, 8.1, 2.52], "O5": [0.47, 0.42, 10.65], "O6": [5.82, 0.09, 9.94], "O7": [10.68, 8.54, 6.09], "O8": [8.49, 8.98, 4.66], "O9": [9.65, 0.44, 4.93], "O10": [7.33, 9.63, 2.13], "O11": [8.49, 6.71, 7.61], "O12": [3.04, 10.02, 10.82], "O13": [5.06, 10.69, 5.31], "O14": [1.41, 7.15, 3.74], "O15": [2.46, 1.36, 5.03], "O16": [10.0, 0.78, 2.23], "O17": [8.26, 1.19, 7.16], "O18": [8.86, 2.32, 9.85], "O19": [8.72, 3.81, 4.57], "O20": [0.76, 10.02, 3.03], "O21": [8.19, 4.95, 10.36], "O22": [0.47, 8.38, 8.57], "O23": [3.87, 9.91, 2.3], "O24": [2.87, 8.77, 5.28], "O25": [8.31, 9.67, 8.05], "O26": [4.74, 6.94, 1.35], "O27": [3.66, 5.22, 3.93], "O28": [5.63, 8.47, 4.0], "O29": [10.45, 9.1, -0.01], "O30": [10.24, 5.45, 3.1], "O31": [7.9, 7.93, 10.43], "O32": [3.59, 4.81, 8.78], "O33": [10.65, 6.36, 0.24], "O34": [5.71, 0.81, 1.76], "O35": [0.77, 2.86, 8.81], "O36": [5.37, 4.53, 0.22], "O37": [4.52, 6.53, 6.08], "O38": [5.31, 8.5, 7.76], "O39": [2.96, -0.4, 8.24], "O40": [6.33, 2.83, 9.13], "O41": [6.06, 6.21, 9.04], "O42": [3.1, 2.01, 10.81], "O43": [4.62, 3.0, 5.43], "O44": [2.4, 5.02, 1.35], "O45": [8.42, 0.02, 10.83], "O46": [0.68, 5.55, 8.78], "O47": [0.11, 0.12, 7.93], "O48": [1.96, 4.44, 5.77], "O49": [3.23, 2.32, 8.07], "O50": [1.15, 3.18, 3.33], "O51": [1.83, 8.14, 1.21], "O52": [6.68, 4.62, 6.57], "O53": [9.13, 4.09, 7.77], "O54": [2.13, 7.05, 7.15], "O55": [10.56, 2.51, 5.88], "O56": [5.52, 8.52, 10.67], "O57": [10.68, 3.56, 0.59], "O58": [6.91, 1.3, 4.12], "O59": [7.58, 6.55, 1.63], "O60": [3.23, 7.63, 9.7], "O61": [6.18, 4.54, 3.26], "O62": [4.07, 2.88, 2.43], "O63": [1.91, 1.2, 2.07], "Sc64": [10.06, 7.41, 4.41], "Sc65": [0.09, 4.18, 4.66], "Sc66": [9.51, 1.89, 0.65], "Sc67": [7.46, 0.83, 9.07], "Sc68": [2.32, 8.95, 3.33], "Sc69": [8.28, 4.92, 2.87], "Sc70": [6.18, 2.53, 2.78], "Sc71": [9.14, 7.6, 0.65], "Sc72": [4.33, 9.62, 9.21], "Sc73": [4.37, 3.19, 9.66], "Sc74": [9.24, 10.09, 2.96], "Sc75": [8.39, 1.95, 5.29], "Sc76": [3.9, 1.34, 6.37], "Sc77": [4.17, 6.64, 8.16], "Sc78": [3.02, 3.25, 4.24], "Sc79": [0.97, 10.42, 0.84], "Sc80": [5.35, 4.88, 5.12], "Sc81": [6.25, 6.8, 0.02], "Sc82": [10.0, 2.2, 7.77], "Sc83": [7.33, 7.86, 3.26], "Sc84": [7.17, 3.7, -0.13], "Sc85": [10.22, 4.27, 10.02], "Sc86": [0.98, 6.3, 1.9], "Sc87": [4.82, 8.74, 5.77], "Sc88": [7.22, 7.95, 8.52], "Sc89": [1.62, 9.13, 6.96], "Sc90": [6.76, 10.26, 0.19], "Sc91": [7.28, 4.61, 8.44], "Sc92": [1.68, 3.15, 1.28], "Sc93": [10.01, 9.87, 9.41], "Sc94": [1.87, 1.11, 9.23], "Sc95": [1.27, 7.26, 10.09], "Sc96": [8.44, 5.31, 6.04], "Sc97": [4.36, 5.07, 1.99], "Sc98": [3.74, 8.54, 0.66], "Sc99": [0.73, 1.2, 3.98], "Sc100": [2.01, 4.13, 7.79], "Sc101": [3.73, 1.02, 1.32], "Sc102": [9.27, 10.05, 6.22], "Sc103": [10.61, 6.81, 7.54], "Sc104": [2.6, 6.42, 5.29], "Ti105": [5.67, 10.42, 3.31]}}, "gap_in_hse06_ev": 5.51, "gap_in_r2scan_ev": 4.24, "levels": [{"charges": "+1/0", "above_valence_edge_in_hse06_ev": 3.5, "below_conduction_edge_in_hse06_ev": 2.01, "above_valence_edge_in_r2scan_ev": 3.0}, {"charges": "0/−1", "above_valence_edge_in_hse06_ev": 4.7, "below_conduction_edge_in_hse06_ev": 0.81, "above_valence_edge_in_r2scan_ev": 3.89}], "vertical_levels": [{"from_charge": "+1", "to_charge": "0", "above_valence_edge_in_hse06_ev": 4.69, "below_conduction_edge_in_hse06_ev": 0.82}, {"from_charge": "0", "to_charge": "+1", "above_valence_edge_in_hse06_ev": 2.28, "below_conduction_edge_in_hse06_ev": 3.23}, {"from_charge": "−1", "to_charge": "0", "above_valence_edge_in_hse06_ev": 3.59, "below_conduction_edge_in_hse06_ev": 1.92}], "u_by_charge_in_hse06_ev": {"0": 1.2}, "states_in_hse06": [{"charge": "+1", "unpaired_electrons": 0, "lowest_of_the_charges_tried_at_fermi_levels": "below 3.50 eV", "formation_energy_in_r2scan_ev": -1.05, "correction_included_in_hse06_ev": 0.09, "bonds_of_the_added_Ti": "O at 1.90, O at 1.92, O at 1.92, O at 2.06, O at 2.11, O at 2.19 Å", "unpaired_electrons_tried_in_either_method": [0], "starts": {"HSE06": 2, "r²SCAN": 7}, "largest_force_ev_per_angstrom": 0.008, "relaxed_positions_of_atoms_that_moved_over_0.15_angstrom": {"O13": [5.01, 10.71, 5.08], "O23": [4.0, 9.86, 2.44]}}, {"charge": "0", "unpaired_electrons": 1, "carriers": "on or beside the defect", "lowest_of_the_charges_tried_at_fermi_levels": "above 3.50 eV and below 4.70 eV", "formation_energy_in_r2scan_ev": 1.95, "bonds_of_the_added_Ti": "O at 2.04, O at 2.05, O at 2.08, O at 2.09, O at 2.16, O at 2.28 Å", "atoms_with_most_spin": [{"atom": "Ti105", "spin": 0.86}], "other_minima": [{"uncorrected_energy_over_this_in_hse06_ev": 0.25, "unpaired_electrons": 1}], "unpaired_electrons_tried_in_either_method": [1], "starts": {"HSE06": 3, "r²SCAN": 10}, "largest_force_ev_per_angstrom": 0.025}, {"charge": "−1", "unpaired_electrons": 2, "carriers": "on or beside the defect", "lowest_of_the_charges_tried_at_fermi_levels": "above 4.70 eV", "formation_energy_in_r2scan_ev": 5.84, "correction_included_in_hse06_ev": 0.1, "bonds_of_the_added_Ti": "O at 2.11, O at 2.14, O at 2.19, O at 2.28, O at 2.33, O at 2.35 Å", "atoms_with_most_spin": [{"atom": "Ti105", "spin": 1.59}], "other_minima": [{"uncorrected_energy_over_this_in_hse06_ev": 0.14, "unpaired_electrons": 0}, {"uncorrected_energy_over_this_in_hse06_ev": 0.25, "unpaired_electrons": 0}], "unpaired_electrons_tried_in_either_method": [0, 2], "starts": {"HSE06": 4, "r²SCAN": 14}, "largest_force_ev_per_angstrom": 0.029, "relaxed_positions_of_atoms_that_moved_over_0.15_angstrom": {"O10": [7.47, 9.59, 2.05], "Sc101": [3.75, 0.9, 1.5]}}]}